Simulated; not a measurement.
{"formula": "Mg6Bi2AsN", "space_group": "Fm-3m", "property": "refractive index and optical absorption", "method": {"name": "r²SCAN by independent particles, moved to HSE06's gap, without excitons, local fields, phonons or spin–orbit coupling", "program": "dft", "known_error": "In our test on PbTe, whose gap spin–orbit coupling nearly closes, this method falsely made it a solar cell of 28% efficiency."}, "notes": ["The onsets share the error of HSE06's gap. In our tests on 56 compounds of Tl, Pb or Bi, HSE06 without spin–orbit coupling missed the measured gap by 0.5 eV on average, and was usually too wide.", "The remaining notes are on the crystal's structure and ground state.", "The ground state's two gaps alone don't show whether spin–orbit coupling has inverted the bands.", "Without spin–orbit coupling, the gap in r²SCAN of a compound of Pb, Bi or Po can be far wider than the real one, as it is in PbTe and Bi₂Te₃.", "With spin–orbit coupling a gap in r²SCAN is usually too narrow, unless the bands are inverted, so it needn't be nearer the real one than the gap without."], "caution": "Some of these results are doubtful; see the notes after them.", "structure": {"cell": {"a": 9.37}, "sites": [["Mg", "24e", 0.273, 0, 0], ["Bi", "8c", 0.25, 0.25, 0.25], ["As", "4a", 0, 0, 0], ["N", "4b", 0.5, 0.5, 0.5]], "relaxed_in": "r²SCAN", "starting_structure": "a calculated one from the Alexandria database"}, "values": {"refractive_index_at_long_wavelengths": 3.93, "electronic_permittivity": 15.4, "refractive_index_at_589_nm": 4.82, "abbe_number": null, "onset_of_direct_absorption_at_1_per_μm_eV": 0.86, "onset_above_band_gap_eV": 0.11, "onset_of_direct_absorption_at_10_per_μm_eV": 1.71, "direct_absorption_at_589_nm_per_μm": 26, "efficiency_of_an_ideal_solar_cell_0.5_μm_thick_by_direct_absorption_percent": 22.9}, "ground_state": {"method": "r²SCAN", "program": "dft", "energy_above_hull_meV_per_atom": 65, "magnetic_order": "none"}, "notes_on_the_results": {"notes": ["Spin–orbit coupling takes much of HSE06's gap, so this spectrum, which lacks it, may be far from the real one.", "Every transition is moved up by 0.05 eV, which makes the least direct gap 0.75 eV, as in HSE06. That is also its band gap.", "The transition across r²SCAN's least direct gap, at Γ, is allowed: its Kane energy 2|p|²/m is 14.92 eV, as a mean over polarisations. That is summed over the 3 transitions within about 0.03 eV of the lowest.", "Up to 8 eV, the mean ε₂, smoothed by 0.1 eV, has a peak of 25 at 3.2 eV.", "Light of 589 nm lies above the direct gap, so the index there is the real part of a complex one, which we haven't tested and which can change fast with the wavelength. The index rises by 0.1358 from 656 to 486 nm, for an Abbe number of 28.2, which doesn't count, since the crystal absorbs at or near those wavelengths.", "Sunlight (AM1.5G) offers 57.8 mA/cm² above the band gap of 0.75 eV, of which a film 500 nm thick on a mirror, with no reflection at its front, absorbs 53.3. With only the radiative loss of a perfect absorber with that gap, a film's efficiency would be 22.9%.", "Spin–orbit coupling, which is left out, narrows the least direct gap by 0.42 eV, and may move the onsets by as much. A solar cell's efficiency could be far from this one.", "Spin–orbit coupling may invert these bands, which would make this spectrum's edge false."]}, "run_times": {"this_property": ["HSE06 single point with band energies (10 atoms, 4×4×4 k-mesh, bands at 1 k-point): 15 s on 16 vCPUs (AMD EPYC).", "r²SCAN single point with independent-particle optics (10 atoms, 6×6×6 k-mesh, 95 bands, k·p interpolation between the k-points): 18 s on 4 vCPUs (AMD EPYC).", "r²SCAN single point with independent-particle optics (10 atoms, 6×6×6 k-mesh, 1 k-point for the optics, 15 empty bands): 7 s on 4 vCPUs (AMD EPYC).", "Together these used 5.7 vCPU-minutes."]}}